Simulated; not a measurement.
{"formula": "Y4PdGa3", "space_group": "Pmm2", "property": "plasma frequency and Fermi velocity", "method": {"name": "r²SCAN", "program": "The DFT code and BoltzTraP2 26.3.1", "known_error": "In our tests on 28 metals, its plasma frequencies missed the measured ones by 13% in the median and were mostly too high, most of all in the magnets Fe and FeSn, at 1.7 and 2.6 times the measured."}, "notes": ["BoltzTraP2 interpolated the bands from 480 irreducible k-points. The sums over the Fermi surface are at 300 K, without spin–orbit coupling. The plasma frequency is Drude's, unscreened. All electrons are taken to have one mean free path λ, which isn't calculated. Correlations that make electrons heavier are left out.", "These are the figures of the magnetic order that is given, and can change much with that order."], "caution": "The crystal's structure or ground state is in some doubt; see the notes after the results.", "structure": {"cell": {"a": 4.105, "b": 4.185, "c": 10.96}, "sites": [["Y", "1a", 0, 0, 0], ["Y", "1b", 0, 0.5, 0.2879], ["Y", "1c", 0.5, 0, 0.5087], ["Y", "1d", 0.5, 0.5, 0.7854], ["Pd", "1a", 0, 0, 0.7229], ["Ga", "1b", 0, 0.5, 0.5662], ["Ga", "1c", 0.5, 0, 0.2181], ["Ga", "1d", 0.5, 0.5, 0.0733]], "relaxed_in": "r²SCAN", "starting_structure": "a calculated one from the Alexandria database"}, "values": {"plasma_frequency_eV": 2.51, "rms_fermi_velocity_1e5_m_per_s": 2.77, "resistivity_times_mean_free_path_1e-16_ohm_m2": 23.7, "lowest_plasma_frequency_eV": 1.46, "highest_plasma_frequency_eV": 3.2, "resistivity_times_mean_free_path_along_best_axis_1e-16_ohm_m2": 15.2, "resistivity_times_mean_free_path_along_worst_axis_1e-16_ohm_m2": 62.9, "spin_polarisation_of_current_percent": 9}, "ground_state": {"method": "r²SCAN", "program": "dft", "energy_above_hull_meV_per_atom": 49, "magnetic_order": "ferromagnetic", "kind_of_order_is_decided_in_this_method": false}, "notes_on_the_results": {"notes": ["The plasma frequency is 3.20 eV along a, 2.56 along b and 1.46 along c, with a root mean square of 2.51.", "The resistivity times λ is 15.2 × 10⁻¹⁶ Ω m² along a, 22.4 along b and 62.9 along c, with a harmonic mean of 23.7.", "The mean plasma frequency is 1.86 eV for the majority spin and 1.70 eV for the minority spin, which add in squares. In these sums the two spins have 0.34 and 0.40 states per eV and atom, with root-mean-square velocities of 3.01 and 2.54 × 10⁵ m/s. With one relaxation time, the current's spin polarisation is 9%, in favour of the majority spin.", "The remaining notes are on the crystal's structure and ground state.", "DFT often gives a metal weak moments that the real one lacks, so this one's may not be real."]}, "run_times": {"this_property": ["r²SCAN single point with band energies, 5 runs (8 atoms, 432 k-points, spin-polarised): from 43 s (bands at 203 k-points) to 85 s (bands at 320 k-points) on 16 vCPUs (AMD EPYC), summing to 5.2 min.", "BoltzTraP2, band interpolation and Boltzmann transport, 3 runs (8 atoms, 19 bands): from 4 s (82 irreducible k-points) to 7 s (480 irreducible k-points) on 4 vCPUs (Intel Xeon), summing to 16 s.", "Together these used 85 vCPU-minutes."]}}